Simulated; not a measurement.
{"formula": "Cs3CeSb2Te6", "space_group": "C2/m", "property": "band gap", "method": {"name": "HSE06, without phonons or spin–orbit coupling", "program": "dft", "known_error": "We have no test on such magnets, and in our tests on 44 magnetic insulators of 3d metals HSE06 missed the measured gap by 0.7 eV on average."}, "notes": ["Whether the gap is direct is judged in the zone of the magnetic cell, which is twice as large as the crystal's primitive cell and folds its bands.", "Spin–orbit coupling, which is left out, splits a partly filled f shell, and may change this gap markedly.", "The remaining notes are on the crystal's structure and ground state.", "r²SCAN leaves the 4f electron of trivalent Ce at the Fermi level, which can make an insulator a metal. A partly filled 4f shell has several states in r²SCAN, and a calculation can end in one that is up to 0.1 eV per atom above the lowest.", "r²SCAN+rVV10 can choose the wrong magnetic order, or give one to a crystal that really has none."], "caution": "The crystal's structure or ground state is in some doubt; see the notes after the results.", "values": {"band_gap_eV": 1.98, "gap_type": "indirect", "least_direct_gap_eV": 2.04, "band_gap_with_spin_orbit_eV": null}, "structure": {"cell": {"a": 7.923, "b": 13.723, "c": 9.234, "beta": 106.64}, "sites": [["Cs", "2a", 0, 0, 0], ["Cs", "4g", 0, 0.3372, 0], ["Ce", "2d", 0, 0.5, 0.5], ["Sb", "4h", 0, 0.167, 0.5], ["Te", "4i", 0.2196, 0, 0.6903], ["Te", "8j", 0.2362, 0.3281, 0.6923]], "relaxed_in": "r²SCAN+rVV10", "starting_structure": "a calculated one from the Alexandria database"}, "ground_state": {"method": "r²SCAN+rVV10", "program": "dft", "energy_above_hull_meV_per_atom": 23, "band_gap_eV": 1.0, "band_gap_with_spin_orbit_eV": 0.9, "magnetic_order": "antiferromagnetic", "kind_of_order_is_decided_in_this_method": false}, "notes_on_the_results": {"notes": ["HSE06 with spin–orbit coupling isn't set up here for magnets. The change that the coupling makes in r²SCAN+rVV10 would leave a gap of 1.88 eV, but what it does to this partly filled shell there needn't hold in HSE06.", "The remaining notes are on the crystal's structure and ground state.", "The magnetic order is undecided, since the states that were compared may fill their orbitals differently."]}, "run_times": {"this_property": ["HSE06 single point with band energies (24 atoms, 6 k-points, bands at 6 k-points, spin-polarised): 26 min on 32 vCPUs (Intel Xeon)."]}}